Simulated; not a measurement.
{"formula": "ZnIn2S4", "space_group": "P-3m1", "property": "phonon spectrum", "method": {"name": "harmonic phonons by finite displacements in r²SCAN+rVV10", "program": "The DFT code for the forces and phonopy 4.13 for the interpolation, with our own scripts for the force constants and sums", "known_error": "In our tests of r²SCAN on insulators without moments, the highest optical frequency at Γ, without any longitudinal shift, was typically 1.3% from the measured one (91 crystals) and the entropy at 298 K 1.2% (62), with nine in ten within about 6 and 4%, but one soft polar mode was 30% too low."}, "notes": ["The force constants are from frozen waves at 4 distinct wavevectors, on a superlattice that is at least 7 Å across.", "The LO–TO splitting is from Born charges and ε∞ found by perturbation theory with r²SCAN.", "The sums over the modes are given whether or not the crystal survives to each temperature, and leave out anharmonicity and thermal expansion.", "An instability between the calculated wavevectors could be missed, as could a weak one to a uniform strain.", "The Debye temperature is that of a Debye spectrum with the same mean frequency, and can lie far from the usual one, which rests on the sound waves.", "The dispersion's lines are in the reciprocal axes of the conventional cell, and run from Γ up to the wave that doubles the primitive cell. A point with * is interpolated, which is least sure for the lowest branches, and can make a real mode imaginary. At ζ = 0 the longitudinal modes have their shift for that direction. On a superlattice under 10 Å across, a low mode with * can be off by half or more, as one was in our test of HfVGe. Here the interpolation may well make the lowest modes too soft.", "Wavevectors q are in the reciprocal axes of the conventional cell.", "The remaining notes are on the crystal's structure and ground state.", "A real form can lie above another if it is made at high pressure or temperature. DFT can also misrank two forms, as r²SCAN puts rutile above anatase, and hcp Co above bcc."], "caution": "Some of these results are doubtful; see the notes after them.", "values": {"has_imaginary_modes": null, "highest_frequency_cm-1": 397, "optical_frequencies_at_gamma_cm-1": [17, 17, 17, 17, 27, 27, 28, 28, 32, 40, 77, 77, 97, 124, 129, 132, 132, 132, 132, 215, 229, 246, 246, 246, 246, 259, 259, 261, 261, 271, 279, 283, 285, 315, 315, 325, 325, 388, 397], "frequencies_at_zone_boundary_cm-1": {"A": [9, 9, 9, 9, 19, 21, 23, 23, 23, 23, 29, 29, 43, 77, 77, 97, 125, 129, 132, 132, 132, 132, 229, 239, 246, 246, 246, 246, 259, 259, 261, 261, 273, 279, 285, 285, 315, 315, 325, 325, 397, 397], "L": [49, 50, 56, 61, 61, 64, 73, 74, 80, 85, 88, 106, 111, 114, 117, 138, 139, 141, 151, 151, 215, 216, 246, 251, 261, 266, 266, 267, 270, 270, 273, 277, 297, 297, 317, 319, 327, 342, 344, 353, 362, 362], "M": [50, 50, 56, 60, 62, 63, 73, 74, 80, 85, 88, 106, 111, 115, 117, 138, 139, 141, 151, 151, 215, 216, 246, 251, 261, 266, 266, 267, 270, 270, 273, 277, 297, 297, 317, 319, 327, 342, 344, 353, 362, 362]}, "dispersion_cm-1": {"(ζ, 0, 0)": {"ζ = 0": [0, 0, 0, 17, 17, 17, 17, 27, 27, 28, 28, 32, 40, 77, 77, 97, 124, 129, 132, 132, 132, 144, 215, 229, 246, 246, 246, 253, 259, 261, 261, 271, 279, 283, 285, 286, 315, 325, 325, 346, 388, 397], "ζ = 1/4*": [25, 33, 42, 45, 48, 50, 55, 57, 81, 86, 89, 94, 99, 102, 112, 119, 121, 126, 143, 143, 192, 193, 207, 226, 256, 256, 256, 265, 266, 266, 269, 269, 290, 292, 301, 315, 321, 334, 342, 354, 373, 375], "ζ = 1/2": [49, 50, 56, 61, 61, 64, 73, 74, 80, 85, 88, 106, 111, 114, 117, 138, 139, 141, 151, 151, 215, 216, 246, 251, 261, 266, 266, 267, 270, 270, 273, 277, 297, 297, 317, 319, 327, 342, 344, 353, 362, 362]}, "(ζ, ζ, 0)": {"ζ = 0": [0, 0, 0, 17, 17, 17, 17, 27, 27, 28, 28, 32, 40, 77, 77, 97, 124, 129, 132, 132, 132, 144, 215, 229, 246, 246, 246, 253, 259, 261, 261, 271, 279, 283, 285, 286, 315, 325, 325, 346, 388, 397], "ζ = 1/3*": [27, 27, 64, 64, 77, 77, 85, 85, 110, 110, 114, 114, 118, 119, 120, 131, 131, 153, 186, 186, 194, 194, 244, 244, 260, 260, 270, 270, 281, 281, 285, 286, 298, 301, 301, 302, 330, 330, 347, 358, 358, 361], "ζ = 1/2": [49, 50, 56, 61, 61, 64, 73, 74, 80, 85, 88, 106, 111, 114, 117, 138, 139, 141, 151, 151, 215, 216, 246, 251, 261, 266, 266, 267, 270, 270, 273, 277, 297, 297, 317, 319, 327, 342, 344, 353, 362, 362]}, "(0, 0, ζ)": {"ζ = 0": [0, 0, 0, 17, 17, 17, 17, 27, 27, 28, 28, 32, 40, 77, 77, 97, 125, 129, 132, 132, 132, 132, 229, 239, 246, 246, 246, 246, 259, 259, 261, 261, 273, 279, 285, 285, 315, 315, 325, 325, 397, 397], "ζ = 1/4*": [4, 4, 10, 13, 13, 20, 20, 26, 26, 28, 28, 28, 42, 77, 77, 97, 125, 129, 132, 132, 132, 132, 229, 239, 246, 246, 246, 246, 259, 259, 261, 261, 273, 279, 285, 285, 315, 315, 325, 325, 397, 397], "ζ = 1/2": [9, 9, 9, 9, 19, 21, 23, 23, 23, 23, 29, 29, 43, 77, 77, 97, 125, 129, 132, 132, 132, 132, 229, 239, 246, 246, 246, 246, 259, 259, 261, 261, 273, 279, 285, 285, 315, 315, 325, 325, 397, 397]}}, "density_of_states": {"bin_width_cm-1": 20, "percent_of_modes": [1, 5, 6, 9, 7, 8, 7, 3, 2, 2, 3, 2, 6, 14, 6, 5, 4, 5, 4, 1]}, "mean_frequency_cm-1": 193, "mean_frequency_by_element_cm-1": {"Zn": 140, "In": 119, "S": 243}, "debye_temperature_of_the_mean_frequency_K": 370, "widest_gap_cm-1": 0, "zero_point_energy_meV_per_atom": 35.9, "vibrational_free_energy_meV_per_atom": {"50 K": 35, "100 K": 30, "200 K": 11, "298 K": -19, "600 K": -151, "1000 K": -386}, "vibrational_entropy_J_per_K_mol_atoms": {"50 K": 5.0, "100 K": 12.3, "200 K": 24.5, "298 K": 33.3, "600 K": 49.9, "1000 K": 62.4}, "isochoric_heat_capacity_J_per_K_mol_atoms": {"50 K": 7.4, "100 K": 14.1, "200 K": 20.7, "298 K": 22.8, "600 K": 24.4, "1000 K": 24.7}, "isochoric_specific_heat_at_298_K_J_per_g_K": 0.377, "mean_on_site_force_constant_N_per_m": {"Zn": 110, "In": 146, "S": 127}, "rms_displacement_along_one_axis_at_298_K_Å": null, "rms_displacement_along_one_axis_at_0_K_Å": null, "rms_displacement_by_axis_at_298_K_Å": null}, "structure": {"cell": {"a": 3.883, "c": 24.776}, "sites": [["Zn", "2d", "1/3", "2/3", 0.0421], ["In", "2c", 0, 0, 0.2316], ["In", "2d", "1/3", "2/3", 0.6068], ["S", "2d", "1/3", "2/3", 0.1835], ["S", "2d", "1/3", "2/3", 0.4388], ["S", "2d", "1/3", "2/3", 0.703], ["S", "2d", "1/3", "2/3", 0.9384]], "relaxed_in": "r²SCAN+rVV10", "starting_structure": "a measured one from the Crystallography Open Database"}, "ground_state": {"method": "r²SCAN+rVV10", "program": "dft", "energy_above_hull_meV_per_atom": 83, "magnetic_order": "none"}, "notes_on_the_results": {"notes": ["No mode is imaginary at the wavevectors that were calculated. Between them the interpolation dips to 8i cm⁻¹ in a few modes, which is probably its own error. Calculated directly at q = (1/8, 0, 0), where it gave 5i, the lowest mode is 18 cm⁻¹.", "The mode of 9 cm⁻¹ at A is within the calculation's noise of zero, and so might be imaginary.", "The optical frequencies at Γ are without the shift of the longitudinal modes, which takes none above the highest.", "The zone's boundary is listed only where a wave doubles the cell. The softest mode there has 38% of its kinetic energy on In, 32% on S and 30% on Zn, and moves the atoms mostly perpendicular to c.", "The spectrum has no gap wider than 6 cm⁻¹.", "The displacements are unsettled and may be far off, and the sums at 50 to 200 K are less sure than the rest, since they rest on the longest waves, which the interpolation makes too soft.", "The remaining notes are on the crystal's structure and ground state.", "The crystal's relaxation moved far from the starting structure.", "The crystal lies 83 meV per atom above another structure of this formula, one from the Materials Project in space group Fd-3m.", "At its size, the gap in r²SCAN+rVV10 is typically 20 to 40% too narrow, by our tests, and can be under half the real one."]}, "run_times": {"this_property": ["r²SCAN+rVV10 single point, 65 runs: from 10 s (14 atoms, 216 k-points) to 5.2 min (112 atoms, 24 k-points) on 16 vCPUs, summing to 73 min.", "r²SCAN DFPT permittivity and Born charges with their ground state (14 atoms, 144 k-points, 441-point k-mesh for the density and further k-points of its own for the field's response): 2.5 min on 16 vCPUs (Intel Xeon).", "phonopy, phonon spectrum and thermal properties from given force constants (14 atoms): 7 s on 4 vCPUs (Intel Xeon).", "phonopy, phonon density of states from given force constants (14 atoms): 3 s on 4 vCPUs (Intel Xeon).", "phonopy, phonon dispersion from given force constants (14 atoms): 2 s on 4 vCPUs (Intel Xeon).", "Together these used 20 vCPU-hours."]}}